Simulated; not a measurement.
{"material": "amorphous In₇₇Ga₁₇Sn₆ oxide", "family": "amorphous oxide semiconductors", "design": {"base": "In", "second": "Sn", "second_percent": 6, "third": "Ga", "third_percent": 17, "fourth": null, "fourth_percent": 0}, "nominal_atomic_percent": {"Ga": 6.72, "In": 30.43, "O": 60.47, "Sn": 2.37}, "method": "The learned potential PET-MAD-S 1.6 cooled 6 melts of about 101 atoms (starting temperature 2900 to 3700 K) at 64 to 250 K/ps, with its pressure corrected to DFT's, to 45% of their starting temperature, and then to 300 K in a few ps. r²SCAN+rVV10 then relaxed each glass's atoms and volume at 0 K. Springs kept the hot anions from pairing. So fast a quench leaves more disorder than a real glass has, and the composition may really crystallise or unmix. VASP then calculated the cells in r²SCAN+rVV10 at one k-point, without spin. A cell counts as relaxed if no force is over 0.15 eV/Å. A learned potential proposes how the ions follow a strain or a field, and directions in which it slides are pinned. That can leave one cell's modulus a fifth too high. The moduli are Voigt's averages, an upper bound. Neighbours are counted within 1.32 times the cation's usual distance to its three nearest anions, and their means are over the cations. The mean bond length averages each kind of bond's median. The formation energy is from the elements' crystals and molecules, whose runs had their own cutoff and k-meshes, with no correction. The electrons' responses are plain r²SCAN's. ε∞ is from our DFT code, by perturbation theory on a 3×3×3 mesh, with the cells as VASP had relaxed them. The ions' part of κ is VASP's, with Born charges from a finite field at one k-point. The spectrum is VASP's, of independent electrons on a 3×3×3 mesh, with the empty bands raised by HSE06's shift. Tauc's line is fitted where α is 30,000 to 200,000 per cm, and no gap is given where it ends well below the cells' lowest transitions. The index is at 633 nm, from our DFT code's ε∞, with that spectrum's dispersion.", "check_against_measurements": {"summary": "Against measurements on dense films and bulk glasses of oxides and oxynitrides, this method's mean error, and its root-mean-square error in a change, were: density 1% low and 5% (45 cases); Young's modulus 18% low and 21% (29 cases); index 1% high and 3% (34 cases); dielectric constant κ 3% low and 37% (76 cases); Tauc gap 13% low and 23% (31 cases, and 1 with no value). Over amorphous materials of all sorts, they were 1% high and 2% for 50 bond lengths, and 1% high and 13% for 53 coordination numbers. No formation energy or thermal conductivity was compared. Those cases had ε∞ from VASP's finite field at one k-point, so the index and κ with our DFT code's ε∞ haven't been compared with measurements.", "properties": {"density": {"bar": "met", "least_change_taken_as_resolved": "12%"}, "Young's modulus": {"bar": "missed, with an error in a change of 21% (23% among films), against a bar of 11% and 64% for predicting no change", "least_change_taken_as_resolved": "26%"}, "refractive index": {"bar": "missed, with an error in a change of 4.1% among films, against a bar of 3.5% and 19% for predicting no change", "least_change_taken_as_resolved": "7%"}, "dielectric constant κ": {"bar": "missed, with an error in a change of 37% (45% among films), against a bar of 15% and 90% for predicting no change", "least_change_taken_as_resolved": "57%"}, "mean bond length": {"bar": "missed, with an error in a change of 2.7% among films, against a bar of 2% and 22% for predicting no change", "least_change_taken_as_resolved": "4%"}, "mean coordination number": {"bar": "missed, with an error in a change of 13% (15% among films), against a bar of 10% and 69% for predicting no change", "least_change_taken_as_resolved": "17%"}}}, "density_g_per_cm3": {"mean": 6.705, "standard_error": 0.032, "cells": 6}, "youngs_modulus_gpa": {"mean": 114.423, "standard_error": 3.04, "cells": 6}, "refractive_index": {"mean": 2.16, "standard_error": 0.003, "cells": 4}, "static_dielectric_constant": {"mean": 16.128, "standard_error": 0.444, "cells": 4}, "mean_coordination": {"mean": 5.575, "standard_error": 0.042, "cells": 6}, "mean_bond_length_angstrom": {"mean": 2.125, "standard_error": 0.003, "cells": 6}, "formation_energy_ev_per_atom": {"mean": -1.825, "standard_error": 0.008, "cells": 6}, "reuss_lower_bound_on_youngs_modulus_gpa": 95.119, "neighbours": {"Ga": {"O": {"number": 4.683, "median_distance_angstrom": 1.906}}, "In": {"O": {"number": 5.757, "median_distance_angstrom": 2.169}}, "O": {"Ga": {"number": 0.523, "median_distance_angstrom": 1.906}, "In": {"number": 2.902, "median_distance_angstrom": 2.169}, "Sn": {"number": 0.221, "median_distance_angstrom": 2.065}}, "Sn": {"O": {"number": 5.786, "median_distance_angstrom": 2.065}}}, "notes_on_the_results": {"remarks": ["2 of the 6 melts showed Bragg peaks at first, and ended amorphous only when cooled again, faster.", "HSE06's highest filled and lowest empty levels at Γ, which may be a defect's, lie 2.34, 2.34, 2.30, 2.25 eV apart in the cells. It puts the six levels on each side of the gap 1.07 eV further apart, on average, than r²SCAN does.", "No Tauc gap is given, since the fitted line ends below the cells' lowest transitions.", "The cells' own indices are 2.163, 2.168, 2.157, 2.152, and those cells' mean density is 6.709 g/cm³."]}, "run_times": ["r²SCAN response to a field in our DFT code, 4 runs (99 to 101 atoms): 27 to 32 s each on one H100."]}